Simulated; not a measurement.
{"formula": "Zn2Mo3O8", "space_group": "P6_3mc", "property": "electronic permittivity and Born charges", "method": {"name": "HSE06 perturbation theory, with the ions held, on the structure from r²SCAN+U (U = 2.7 eV on Mo)", "program": "dft", "known_error": "In our tests of HSE06 on 19 crystals without moments, the electronic permittivity was typically 2% from the measured one, and at worst 35% too low."}, "notes": ["The indices and the reflectance, at normal incidence, hold well below the gap and above the vibrations, and the polarisability is by Clausius and Mossotti's relation. A single permittivity is a mean over directions, and the single index and the reflectance follow from the mean electronic permittivity. The principal indices are listed lowest first, and the birefringence is their spread.", "Tensors have x along a and y in the plane of a and b, and a Born tensor is that of the atom at its site's listed position, with a row for each direction of the field. An element's sites are numbered in the structure's order.", "The structure's stability wasn't tested in HSE06.", "The remaining notes are on the crystal's structure and ground state.", "In our tests on oxides, the gap in r²SCAN with a U missed measured ones by 0.5 eV on average, and was about as often too wide as too narrow.", "A U works against bonds between atoms of Mo or W, and favours moments in their place: in our tests with r²SCAN, it removed the pairs of MoO₂'s measured structure, and took the real La₂Mo₂O₇ from 9 to 67 meV per atom above the hull. This crystal has such bonds, so its energy above the hull is probably too high."], "structure": {"cell": {"a": 5.773, "c": 9.91}, "sites": [["Zn", "2b", "1/3", "2/3", 0], ["Zn", "2b", "1/3", "2/3", 0.4318], ["Mo", "6c", 0.1454, 0.8546, 0.6982], ["O", "2a", 0, 0, 0.0554], ["O", "2b", "1/3", "2/3", 0.8039], ["O", "6c", 0.1669, 0.8331, 0.3146], ["O", "6c", 0.4882, 0.5118, 0.5831]], "relaxed_in": "r²SCAN+U (U = 2.7 eV on Mo)", "starting_structure": "a measured one from the Crystallography Open Database"}, "values": {"electronic_permittivity": 5.68, "refractive_index": 2.38, "principal_refractive_indices": [2.028, 2.541, 2.541], "birefringence": 0.513, "reflectance_below_the_gap": 0.167, "electronic_polarisability_Å3_per_formula_unit": 20.8, "electronic_permittivity_tensor": [[6.46, 0, 0], [0, 6.46, 0], [0, 0, 4.11]], "born_charges_e": [{"site": "Zn1", "mean": 2.32, "tensor": [[2.1, 0, 0], [0, 2.1, 0], [0, 0, 2.76]]}, {"site": "Zn2", "mean": 2.93, "tensor": [[2.65, 0, 0], [0, 2.65, 0], [0, 0, 3.5]]}, {"site": "Mo", "mean": 3.48, "tensor": [[4.33, -0.5, -1.24], [-0.5, 3.76, 0.71], [-0.78, 0.45, 2.34]]}, {"site": "O1", "mean": -0.61, "tensor": [[-0.34, 0, 0], [0, -0.34, 0], [0, 0, -1.17]]}, {"site": "O2", "mean": -2.56, "tensor": [[-2.9, 0, 0], [0, -2.9, 0], [0, 0, -1.89]]}, {"site": "O3", "mean": -1.54, "tensor": [[-1.78, 0.38, -0.84], [0.38, -1.33, 0.48], [-0.58, 0.33, -1.51]]}, {"site": "O4", "mean": -2.63, "tensor": [[-2.45, -0.95, 0.09], [-0.95, -3.54, -0.05], [0.17, -0.1, -1.91]]}]}, "ground_state": {"method": "r²SCAN+U", "program": "dft", "energy_above_hull_meV_per_atom": 94, "magnetic_order": "none"}, "notes_on_the_results": {"notes": ["The field's k-mesh was a little too coarse. So the response is corrected by two thirds of the change that r²SCAN shows from that mesh to a converged one, since HSE06's electronic permittivity changed by about that share in our tests. Uncorrected, its mean is 5.63."]}, "run_times": {"this_property": ["HSE06 single point (26 atoms, 18 k-points): 31 s on 16 vCPUs (AMD EPYC).", "HSE06 DFPT permittivity and Born charges with their ground state (26 atoms, 18 k-points): 5.4 min on 16 vCPUs (AMD EPYC).", "r²SCAN DFPT permittivity and Born charges with their ground state, 2 runs (26 atoms): 30 s (18 k-points) and 2.5 min (75 k-points, 144-point k-mesh for the field's response in a reduced basis) on 16 vCPUs (AMD EPYC).", "Together these used 2.4 vCPU-hours."]}}